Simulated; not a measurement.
{"formula": "TlBiS2", "space_group": "R-3m", "property": "refractive index and optical absorption", "method": {"name": "r²SCAN with spin–orbit coupling, by independent particles, with the shift that would give HSE06's gap without the coupling, and without excitons, local fields or phonons", "program": "dft"}, "notes": ["Optical spectrum by independent particles, in the DFT code with r²SCAN and spin–orbit coupling, on the structure that r²SCAN+rVV10 relaxed, without excitons, local fields or phonons. Each transition is smeared by 0.1 eV, which limits how well an onset is placed.", "The remaining notes are on the crystal's structure and ground state.", "The ground state's two gaps alone don't show whether spin–orbit coupling has inverted the bands.", "Without spin–orbit coupling, the gap in r²SCAN+rVV10 of a compound of Pb, Bi or Po can be far wider than the real one, as it is in PbTe and Bi₂Te₃.", "With spin–orbit coupling a gap in r²SCAN+rVV10 is usually too narrow, unless the bands are inverted, so it needn't be nearer the real one than the gap without."], "caution": "Some of these results are doubtful; see the notes after them.", "values": {"refractive_index_at_589_nm": null, "onset_of_direct_absorption_at_1_per_μm_eV": null}, "structure": {"cell": {"a": 4.095, "c": 22.098}, "sites": [["Tl", "3a", 0, 0, 0], ["Bi", "3b", 0, 0, 0.5], ["S", "6c", 0, 0, 0.2376]], "relaxed_in": "r²SCAN+rVV10", "starting_structure": "a measured one from the Crystallography Open Database"}, "ground_state": {"method": "r²SCAN+rVV10", "program": "dft", "energy_above_hull_meV_per_atom": 0, "magnetic_order": "none"}, "notes_on_the_results": {"notes": ["Since the unshifted direct gap with the coupling is so narrow, none of the figures in these notes is given as a value.", "Every transition is moved up by 0.19 eV, which without the coupling would make the least direct gap 0.83 eV, as in HSE06. The coupling narrows r²SCAN's least direct gap by 0.54 eV, to 0.11 eV, which the shift makes 0.30 eV. It narrows r²SCAN's band gap by 0.54 eV, and the same change turns the 0.83 eV in HSE06 into 0.30 eV.", "Averaged over polarisations, absorption reaches 1 per μm (10⁴ cm⁻¹) at 0.61 eV, which is 0.32 eV above the band gap of 0.30 eV, and 10 per μm at 1.40 eV. At 589 nm (2.10 eV) it is 28 per μm. Direct absorption that is under 1 per μm, but can still matter in a thick piece, begins at the least direct gap of 0.30 eV.", "The polarisations' onsets lie close together: their spread, from where one reaches 1 per μm to where all do, is 0.03 eV.", "Up to 7 eV, the mean ε₂ has peaks of 21 at 2.9 eV and 22 at 3.6 eV.", "With the ions held, the mean permittivity is 17.11 in the static limit, for a long-wave index of 4.14 and a birefringence of 0.080. At 589 nm the mean refractive index is 4.42 (4.46 across c and 4.34 along c), with a birefringence of 0.122. That photon's energy lies above the direct gap, so the index there is the real part of a complex one, and can change fast with the wavelength. The mean index rises by 0.1528 from 656 to 486 nm, for an Abbe number of 22.4, which doesn't count, since the crystal absorbs at or near those wavelengths.", "Sunlight (AM1.5G) offers 69.0 mA/cm² above the band gap of 0.30 eV, of which a film 500 nm thick on a mirror, with no reflection at its front, absorbs 63.9. With only the radiative loss of a perfect absorber with that gap, the film's efficiency would be 4.5%.", "Without the coupling, by the same functional and shift, absorption would reach 1 per μm at 1.20 eV, which is 0.37 eV above its band gap of 0.83 eV; the spread between polarisations would be 0.12 eV; at 589 nm the absorption would be 11 per μm and the index 4.40; the film's efficiency would be 21.2%.", "The shift exceeds the unshifted direct gap with the coupling, so the strength of the absorption near the edge is uncertain. With the coupling the unshifted direct gap is under 0.15 eV. In this sum one k-point at so narrow a gap stands for its whole cell of the mesh, or is missed, so the absorption near the edge and the permittivity can be out several times over."], "on_the_method": {"known_error": "Our tests don't cover a spectrum that fails its checks."}}, "run_times": {"this_property": ["r²SCAN single point, 2 runs (4 atoms): 3 s (100 k-points) and 3 s (392 k-points) on 4 vCPUs (AMD EPYC).", "r²SCAN single point with band energies, 2 runs (4 atoms, 256 k-points): 3 s (bands at 14 k-points) and 5 s (bands at 150 k-points) on 4 vCPUs (AMD EPYC).", "HSE06 single point with band energies (4 atoms, 196 k-points, bands at 1 k-point): 15 s on 16 vCPUs (Intel Xeon).", "r²SCAN+SOC single point with band energies (4 atoms, 196 k-points, with a search for the band edges over many further k-points): 5 s on 16 vCPUs (AMD EPYC).", "r²SCAN+SOC ground state and band symmetries (4 atoms, 6×6×6 k-mesh): 9 s on 16 vCPUs (AMD EPYC).", "r²SCAN+SOC single point with independent-particle optics (4 atoms, 400 k-points, 25,600-point k-mesh for the optics, 40 empty bands): 10 min on 16 vCPUs (AMD EPYC).", "r²SCAN single point with independent-particle optics (4 atoms, 400 k-points, 25,600-point k-mesh for the optics, 20 empty bands): 67 s on 16 vCPUs (AMD EPYC).", "r²SCAN single point with independent-particle optics (4 atoms, 338 k-points, 20 empty bands): 3.3 min on 4 vCPUs (AMD EPYC).", "Together these used 3.3 vCPU-hours."]}}